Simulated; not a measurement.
{"formula": "LaVO4", "space_group": "I4_1/amd", "property": "barrier to an ion's migration", "of": {"ion": "La", "charge": 3, "mechanism": "interstitial", "path": "the easiest that leads in all three directions"}, "method": {"name": "r²SCAN in a supercell, on paths from nudged elastic bands in the learned potential PET-MAD", "program": "The DFT code, with UPET 0.3.1 and ASE 3.30 for the paths", "known_error": "For insulators' own interstitials we have compared only four barriers with measurements, and plain r²SCAN was 0.2 to 0.4 eV too low for F in three fluorites, and 0.06 for Ag in AgBr."}, "notes": ["The barrier is the least energy, above the lowest form of one isolated interstitial, at which the hops that were found join into one network in three directions. The energy to make the interstitial, its binding to other defects, and zero-point motion are left out.", "The potential's own values and the hops' lengths come from structures that the learned potential PET-MAD relaxed and DFT didn't. The potential was trained on r²SCAN, and has no notion of charge.", "Within one search, any second potential only recalculates the energies, with no atom moved, and its figures aren't given here.", "Fixed settings of the search for hops, unless a run says otherwise: BFGS relaxes the defect's forms to 0.015 eV/Å or for 150 steps, whichever comes first. A band starts with 5 to 9 images between its ends, and has springs of 1 eV/Å² and the improved tangent. FIRE moves it to 0.3 eV/Å or for 25 steps, and then, with its top image climbing and looser limits for the others, to 0.04 eV/Å or for 80 steps. A band that passes a resting place is split there. A top image that hasn't settled is then moved on its own, by BFGS. A hop is given up if its ends relax to other places, if over 0.12 eV/Å is left on its top image, or if an atom jumps over 2.2 Å between images. In a larger cell BFGS relaxes each form and saddle to 0.01 eV/Å or for 110 steps, with a saddle kept from moving along its band. Any band still running 120 minutes into the search is stopped, and so is any relaxation at 180 minutes.", "Fixed settings of DFT's correction of a hop: it takes up to 10 quasi-Newton steps, which start from the potential's force constants and move no atom over 0.2 Å. They end once the next is predicted to change the energy by under 0.02 eV, or 0.06 after the last that is allowed, and that change is added. A saddle whose first forces reach 0.15 eV/Å (rms) is also tested by a step off it, if any step is left.", "The remaining notes are on the crystal's structure and ground state.", "In our tests on thirteen oxides of pentavalent V, the gap in r²SCAN was from 13% narrower than the measured one to 30% wider, and more often wider."], "caution": "Some of these results are doubtful; see the notes after them.", "structure": {"origin_choice": 2, "cell": {"a": 7.468, "c": 6.542}, "sites": [["La", "4a", 0, 0.75, 0.125], ["V", "4b", 0, 0.25, 0.375], ["O", "16h", 0, 0.0731, 0.2087]], "relaxed_in": "r²SCAN", "starting_structure": "a calculated one from the Materials Project"}, "values": {"barrier_in_all_three_directions_eV": 0.45, "hops_calculated_in_DFT": [{"between": "form A and form A", "length_Å": 1.66, "saddle_above_the_lowest_form_eV": 0.11}, {"between": "form A and form B", "atoms_move_by_Å": [2.02, 0.83], "saddle_above_the_lowest_form_eV": 0.45}], "energy_above_the_lowest_form_eV": {"form A": 0.0, "form B": 0.38}, "neighbours_of_the_ion_that_moves_farthest": {"at_the_limiting_saddle": "4 O at 2.27 to 2.43 Å, 3 more O at 2.72 to 3.14 Å and 5 V at 3.22 to 3.72 Å", "nearest_other_atom_there": "O at 3.38 Å", "nearest_O_there_had_they_not_moved": "1.79 to 2.73 Å", "nearest_O_when_it_is_on_its_lattice_site": "8 at 2.47 to 2.55 Å"}, "by_the_learned_potential_alone": {"barrier_in_all_three_directions_without_size_correction_eV": null, "energies_along_the_limiting_hop_without_size_correction_eV": [0.0, 0.03, 0.14, 0.42, 0.76, 0.69, 0.63], "limiting_hop_bows_by_Å": 0.0}}, "ground_state": {"method": "r²SCAN", "program": "dft", "energy_above_hull_meV_per_atom": 0, "magnetic_order": "none"}, "notes_on_the_results": {"notes": ["The supercell has 48 atoms and repeats every 9.9 Å, with the crystal's lattice held. The interstitial is made by adding La³⁺, against a uniform background charge, so no polaron goes with it. A real interstitial may take a lower charge than that.", "As the potential relaxes it in this supercell, without DFT, the interstitial can rest in several forms. Form A is at (0.27, 0.02, 0.12), with 5 O at 2.30 to 2.69 Å, 1 more O at 2.74 Å and 3 V at 2.82 to 3.28 Å. Form B, which is 0.63 eV higher, is a pair of La atoms 4.09 Å apart, in place of one on a site of La.", "The barrier isn't corrected for the strain between the defect and its periodic copies, which is often worth 0.1 eV. The potential's correction, from a cell of 288 atoms (16.8 Å), wasn't applied, since the potential is too far from r²SCAN here. By a sum over point charges, the charge's interaction with its copies makes the barrier too high by about 2.5 eV divided by the static permittivity, which wasn't calculated.", "On the potential's interstitial and saddle, r²SCAN found forces of 1.04 eV/Å (rms). Relaxing them in r²SCAN moved atoms by up to 0.28 Å. That took 3 steps for the interstitial and 4 steps for the saddle.", "The easiest path, which crosses the crystal along c, takes 0.11 eV, by a calculation that rests partly on structures which only the potential relaxed.", "The potential's own barrier has no value, since the interstitial's forms shift against each other by 0.58 eV between supercells of 48 and 288 atoms. Taken as they stand, its energies give 0.76 eV in this supercell.", "The search follows a limited number of forms and hops, and can miss a lower path. Of 3 candidate hops, 2 were followed to a saddle."]}, "run_times": {"this_property": ["The learned potential PET-MAD, relaxations and nudged elastic bands for an interstitial's hops (49 atoms, at least 2 paths, minima and saddles relaxed again with 289 atoms): 3.9 min on 16 vCPUs (AMD EPYC).", "The learned potential PET-MAD, finite-difference Hessian to precondition DFT's steps, 4 runs (49 atoms): 30 to 33 s each on 4 vCPUs (Intel Xeon), summing to 2.1 min.", "r²SCAN single point, 24 runs (49 atoms, 1 k-point, charged cell): 13 to 23 s each on 4 vCPUs (AMD EPYC), summing to 6.6 min.", "Together these used 98 vCPU-minutes."]}}